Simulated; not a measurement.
{"step": "Al(CH3CH(CH2)CH3)2(Cp)* → Al(CH3CH(CH2)CH3)2* + (Cp)*", "abbreviations": {"CH3CH(CH2)CH3": "isobutyl, C4H9", "Cp": "cyclopentadienyl, C5H5"}, "face": "IrAl(110)", "about": "Part of a network of reactions for the thermal atomic layer deposition of IrAl on itself. The slab was cut from the crystal at rev-vdW-DF2's lattice (a = 3.006 Å), and is 6.5 Å thick, with its lowest 50% of atoms held and Al and Ir outermost. In rev-vdW-DF2 it had the lowest surface energy, by only 1 to 3%, of 8 endings of 5 low-index faces that aren't polar, each in its smallest cell, at chemical potentials midway between those of the film's equilibria with its two neighbouring solids. In rev-vdW-DF2's tests of this slab with Cl, CO and an adatom, a finer k-mesh than the energies' moved an energy of adsorption by up to 0.04 eV (2.2%), a wider cell (where the site was the same) by 0.02 eV (1.0%), and more held layers by 0.08 eV (4.1%), where the percentages are of those energies' mean size.", "method": "Plane-wave PAW DFT in our DFT code. rev-vdW-DF2 made the structures and vibrations, from starts that learned potentials proposed, and r²SCAN+rVV10, optB88-vdW and RPBE are single points on those structures. optB88-vdW is close kin to rev-vdW-DF2, so their agreement shows little, and RPBE has no dispersion, so it binds large fragments too weakly. A star marks what is adsorbed. Each fragment is alone in its cell on a clean face, where a film that grows is crowded and rough. Energies are electronic, with no zero-point energy unless they say so. The slab is Al56Ir56, with its lowest 56 atoms held, in a cell of 1.79 nm² by 25 Å, with a dipole correction. Its k-mesh is 2×2 shifted for structures and 2×2 shifted for energies, which are extrapolated from a Gaussian smearing of 0.2 eV. Each energy had a search for lower electronic states. rev-vdW-DF2's also tested for a magnet, and the other methods have spin only where it found one. Wavenumbers are with the slab held still, so by the reduced mass the stretch of a bond to one of its atoms is too low, by up to about half where that atom is much the lighter. Reactants and products are each at their lowest found, and apart, from runs that aren't among those timed here. Free molecules and solids were relaxed in rev-vdW-DF2 too, in cells and meshes of their own, and each method has one cutoff for them and the slab. Atoms count as bonded within 1.22 times the sum of their covalent radii plus 0.1 Å, and hollows of different stacking aren't told apart.", "search": "The learned potential PET-MAD began 64 scans, and refined the lowest. Another learned potential climbed from 32 copies of the lowest tops. DFT tried 3 of the lowest paths, and a lower one may exist. Moves between sites and conformers are taken to be faster than the step. One calculator jumped between all these structures, which is the likely cause of any warning on its trajectory's energy.", "known_errors": ["Against 15 barriers of small molecules on Ru, Rh, Ir and NiAl, derived from measurements (three are those of functionals that match molecular beams, one of them RPBE), the mean absolute error was 0.41 eV (46% of the mean size) in rev-vdW-DF2, 0.50 (55%) in r²SCAN+rVV10, 0.35 (39%) in optB88-vdW and 0.16 (18%) in RPBE. On average rev-vdW-DF2 put the 7 from the gas 0.56 eV (77%) too low, the 5 splittings on the surface 0.29 eV (31%) too low and the 3 recombinations 0.28 eV (22%) too high. In rev-vdW-DF2, 29 differences between them of over 0.2 eV (0.87 on average) were 58% off, and 86% had the right sign. So rev-vdW-DF2 missed our pass mark (0.2 eV and 25%, with differences under 50% off and 85% right in sign). RPBE met it. Trends between faces are barely tested. No measured case had a halogen, a precursor or a large ligand, or was on Mo or a silicide.", "In all 26 whole reactions that were checked against tabulated enthalpies (of metal halides, carbonyls and RuO₄), all four methods put the way from the gaseous precursor to the film too far uphill, by a mean 1.6 to 1.9 eV a molecule (47% to 57% of the mean size). Their spread doesn't show this error, and how it's shared among the steps is unknown.", "A random 162 steps were searched again on PET-MAD alone, about three times as hard and from another seed. In rev-vdW-DF2 its top was over 0.1 eV lower (about 14% of a typical barrier) in 24, and that much higher in 11. Only 10 of the lower ones were converged saddles that lead to the products, and those were at most 0.5 eV lower.", "As a test of the program alone, VASP made r²SCAN+rVV10 single points on the same structures for 1099 steps of smaller fragments without spin. Its barriers differed from our DFT code's by a mean 0.004 eV (0.6% of their mean size), and by at most 0.03."], "outcome": "The top is a saddle that was converged on DFT's forces, with a negative curvature along its mode. DFT relaxations from its two sides gave the structures before and after it. Those could stop at 0.05 eV/Å, so either may be a shelf and no true minimum.", "top_above_the_reactants_eV": {"rev-vdW-DF2": 0.38, "r²SCAN+rVV10": 0.55, "optB88-vdW": 0.2, "RPBE": 0.42, "range": "0.35 eV, 90% of their mean size (0.35 eV without RPBE)"}, "top_above_the_free_molecule_eV": {"rev-vdW-DF2": -2.9, "r²SCAN+rVV10": -3.35, "optB88-vdW": -2.79, "RPBE": -0.34, "range": "3.01 eV, 128% of their mean size (0.56 eV without RPBE)", "signs": "agree"}, "reaction_energy_eV": {"rev-vdW-DF2": 0.0, "r²SCAN+rVV10": 0.18, "optB88-vdW": -0.19, "RPBE": -0.1, "range": "0.37 eV, 315% of their mean size (0.37 eV without RPBE)", "signs": "differ"}, "rates": {"about": "By transition-state theory, at kT/h over the highest in free energy of the top and the two sides, with no tunnelling, diffusion or count of equivalent paths. Where two fragments meet, a constant is per site, and is to be multiplied by both coverages. The adsorbate's atoms vibrate harmonically on a rigid slab, with imaginary modes and those under 50 cm⁻¹ raised to that, which understates the entropy of what is loosely bound.", "°C": [200, 300, 400], "forward": {"rev-vdW-DF2_zero_point_change_to_the_top_eV": -0.1, "rev-vdW-DF2_prefactor_over_the_top_at_300_°C_per_s": "2.7e+13", "log10_rate_constant_per_s": {"rev-vdW-DF2": [10.4, 11.0, 11.4], "r²SCAN+rVV10": [8.6, 9.5, 10.1], "optB88-vdW": [12.3, 12.5, 12.7], "RPBE": [9.9, 10.6, 11.1], "range": [3.7, 3.0, 2.6], "range_without_RPBE": [3.7, 3.0, 2.6]}}, "backward": {"rev-vdW-DF2_zero_point_change_to_the_top_eV": 0.0, "rev-vdW-DF2_prefactor_over_the_top_at_300_°C_per_s": "2.6e+12", "log10_rate_constant_per_s": {"rev-vdW-DF2": [8.3, 9.0, 9.6], "r²SCAN+rVV10": [8.4, 9.1, 9.6], "optB88-vdW": [8.3, 9.0, 9.5], "RPBE": [6.9, 7.9, 8.5], "range": [1.5, 1.2, 1.1], "range_without_RPBE": [0.1, 0.1, 0.1]}}, "from_the_gas": {"about": "Of an ideal gas that is trapped at every collision, and then either leaves or takes this step, on 15 sites a nm².", "collisions_per_site_and_s_at_10_Pa": [5600.0, 5100.0, 4700.0], "log10_chance_per_collision": {"rev-vdW-DF2": [0.0, 0.0, 0.0], "r²SCAN+rVV10": [0.0, 0.0, 0.0], "optB88-vdW": [0.0, 0.0, 0.0], "RPBE": [-3.7, -4.4, -4.8], "range": [3.7, 4.4, 4.8], "range_without_RPBE": [0.0, 0.0, 0.0]}}}, "in_rev-vdW-DF2": {"apart": {"Al(CH3CH(CH2)CH3)2(Cp)*": "Al to 1 Al and 2 Ir; C to 1 Ir (×5); C to 1 Al", "Al(CH3CH(CH2)CH3)2*": "Al to 1 Ir", "(Cp)*": "C to 1 Ir (×3); C to 1 Al"}, "along_the_path": {"before": {"eV_against_the_top_on_the_structures_mesh": -0.23, "parting_Al1–C34_Å": 2.37, "bonded": "Al to 1 Al and 1 Ir; C to 1 Ir (×4); C to 1 Al"}, "top": {"eV_against_the_top_on_the_structures_mesh": 0.0, "parting_Al1–C34_Å": 3.07, "bonded": "Al to 1 Ir; C to 1 Ir (×3); C to 1 Al"}, "after": {"eV_against_the_top_on_the_structures_mesh": -0.04, "parting_Al1–C34_Å": 3.21, "bonded": "Al to 1 Ir; C to 1 Al and 1 Ir; C to 1 Ir (×2)"}}, "at_the_top": {"bonds_to_the_slab_Å": {"Al1–Ir(s)": [2.44], "C28–Ir(s)": [2.26], "C30–Ir(s)": [2.23], "C34–Al(s)": [2.38], "C36–Ir(s)": [2.29]}, "own_bonds_Å": {"Al1–C2": 2.0, "C2–C5": 1.53, "C5–H6": 1.14, "C5–C7": 1.53, "C5–C11": 1.53, "Al1–C15": 2.01, "C15–C18": 1.52, "C18–H19": 1.16, "C18–C20": 1.52, "C18–C24": 1.53, "C28–C30": 1.5, "C30–C32": 1.45, "C32–C34": 1.41, "C28–C36": 1.45, "C34–C36": 1.47}, "bader_charge_e": 0.08, "bader_charges_e": {"Al1": 2.09, "C2": -0.67, "C5": 0.06, "C7": 0.03, "C11": 0.0, "C15": -0.64, "C18": 0.06, "C20": 0.02, "C24": 0.02, "C28": -0.19, "C30": -0.13, "C32": -0.08, "C34": -0.3, "C36": -0.1}, "work_function_eV": {"clean": 5.18, "with_it": 4.47}, "d_band_centre_of_the_bonded_atoms_when_clean_eV": -1.7, "largest_move_of_a_slab_atom_Å": 0.19, "wavenumbers_cm-1": "93i 37 51 54 59 64 93 105 115 125 135 146 159 180 184 210 237 245 251 273 295 300 335 337 346 371 380 434 439 544 555 590 597 613 645 654 753 794 803 811 818 830 871 879 891 900 931 932 935 941 944 949 977 1005 1007 1027 1035 1039 1052 1107 1121 1143 1152 1156 1167 1216 1222 1242 1251 1256 1264 1290 1336 1341 1343 1359 1360 1378 1380 1388 1416 1426 1426 1430 1440 1441 1446 1452 2220 2370 2867 2889 2896 2904 2912 2922 2929 2930 2960 2965 2972 2980 2981 2985 2987 3026 3037 3056 3064 3101 3126", "structure_Å": "Al1 0.00 0.00 2.27; C2 0.61 1.53 3.41; H3 -0.25 2.22 3.34; H4 0.61 1.19 4.46; C5 1.91 2.29 3.11; H6 2.20 2.11 2.02; C7 3.08 1.80 3.96; H8 2.96 2.13 5.00; H9 3.16 0.71 3.96; H10 4.04 2.22 3.59; C11 1.76 3.81 3.27; H12 0.96 4.21 2.62; H13 1.50 4.05 4.31; H14 2.69 4.34 3.02; C15 -0.88 -1.47 3.32; H16 -0.30 -2.40 3.17; H17 -0.80 -1.22 4.40; C18 -2.34 -1.74 2.99; H19 -2.43 -1.80 1.84; C20 -3.25 -0.59 3.43; H21 -4.30 -0.76 3.12; H22 -3.23 -0.49 4.52; H23 -2.94 0.37 2.99; C24 -2.86 -3.09 3.49; H25 -2.86 -3.11 4.59; H26 -3.89 -3.28 3.14; H27 -2.22 -3.91 3.14; C28 3.65 -3.60 1.90; H29 3.85 -4.60 2.28; C30 4.72 -2.54 1.95; H31 5.69 -2.78 2.40; C32 4.04 -1.33 2.35; H33 4.57 -0.42 2.65; C34 2.65 -1.53 2.45; H35 2.02 -0.91 3.08; C36 2.38 -2.94 2.13; H37 1.52 -3.47 2.54; Ir(s) 0.06 -0.06 -0.16; Ir(s) 2.57 -3.51 -0.08; Ir(s) 4.95 -1.79 -0.14; Al(s) 2.47 -0.88 0.18"}}, "notes": ["Whatever has over nine atoms other than H is in a wider cell than the rest. Each energy is taken against its own cell's clean slab.", "No barrier was sought between the gas and its adsorbed state."], "notes_on_the_results": {"doubts": ["Al(CH3CH(CH2)CH3)2(Cp)* has a ring that lies on the slab, and holds its Al by only one carbon, so it's well on the way to splitting."]}, "run_times": ["a search for a fragment's poses with the learned potential PET-MAD (149 atoms): 1,536 s on 16 vCPUs (AMD EPYC).", "a search for a step's saddles with the learned potential PET-MAD (149 atoms): 4,345 s on 16 vCPUs (AMD EPYC).", "rev-vdW-DF2 search for a saddle and its ends in our DFT code, with the learned potential PET-MAD choosing the steps, 2 runs (149 atoms): 903 to 6,336 s each on 16 vCPUs (AMD EPYC, Intel Xeon).", "rev-vdW-DF2 relaxation of a slab in our DFT code (112 atoms): 81 s on 16 vCPUs (AMD EPYC).", "rev-vdW-DF2 single point on a slab in our DFT code, with a search for lower electronic states, 3 runs (112 to 149 atoms): 57 to 543 s each on 16 vCPUs (AMD EPYC).", "r²SCAN+rVV10 single point on a slab in our DFT code, with a search for lower electronic states, 2 runs (112 to 149 atoms): 206 to 245 s each on 16 vCPUs (AMD EPYC).", "optB88-vdW single point on a slab in our DFT code, with a search for lower electronic states, 2 runs (112 to 149 atoms): 75 to 190 s each on 16 vCPUs (AMD EPYC, Intel Xeon).", "RPBE single point on a slab in our DFT code, with a search for lower electronic states, 2 runs (112 to 149 atoms): 50 s each on 16 vCPUs (AMD EPYC).", "searches for saddles and their ends with a learned potential, and not DFT (149 atoms): 10 s on one shared H100.", "rev-vdW-DF2 force constants of an adsorbate by finite differences in our DFT code, 7 runs (149 atoms): 773 to 1,346 s each on 16 vCPUs (AMD EPYC)."]}